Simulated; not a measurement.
{"formula": "SrCaCu2As2", "space_group": "P-3m1", "property": "surface energy and band edges", "of": {"face": "(1 0 -1 1)", "termination": "half a plane of Ca, with Cu at 0.33 Å beneath it as cut"}, "method": {"name": "r²SCAN on a slab, with HSE06 for the band edges that are marked so", "program": "dft", "known_error": "In our tests on ten faces, ionisation energies were on average 0.4 eV off in HSE06 and 0.8 in r²SCAN, and up to 1.1 and 1.7 too low (MgO), and seven faces' affinities 0.3 and 0.4 eV off on average, and up to 0.9 and 1.2; the surface energy is untested."}, "notes": ["The cut leaves half of one plane on each side, and a face that ends in a whole plane can have very different values.", "The cut breaks 7.9 Ca–As (3.12 Å), 5.3 Cu–As (2.43 Å) and 5.3 Sr–As (3.24 Å) bonds per nm², besides 7.9 Ca–Cu (3.10 Å) contacts, for the two new faces together.", "The slab is bare and stoichiometric. A learned potential (PET-OMat) chose its cut and starting positions, from which r²SCAN relaxed it, with its middle held. A reconstruction may have been missed."], "caution": "Some of these results are doubtful; see the notes after them.", "structure": {"cell": {"a": 4.203, "c": 8.244}, "sites": [["Sr", "1a", 0, 0, 0], ["Ca", "1b", 0, 0, 0.5], ["Cu", "2d", "1/3", "2/3", 0.2657], ["As", "2d", "1/3", "2/3", 0.7387]], "relaxed_in": "r²SCAN", "starting_structure": "a calculated one from the Open Quantum Materials Database", "slab": {"atoms": 84, "thickness_A": 23.3, "surface_cell": {"a": 8.41, "b": 9.25, "gamma": 76.9}}}, "values": {"surface_energy_J_per_m2": 0.94, "ionisation_energy_eV": 2.28, "electron_affinity_eV": 2.16, "ionisation_energy_hse06_eV": 2.41, "electron_affinity_hse06_eV": 1.91, "gap_at_face_eV": 0.12, "tensile_surface_stress_averaged_over_directions_N_per_m": -0.1, "outer_atoms_move_out_from_slab_middle_A": {"Ca": -0.42}}, "ground_state": {"method": "r²SCAN", "program": "dft", "energy_above_hull_meV_per_atom": 0, "magnetic_order": "none"}, "notes_on_the_results": {"notes": ["Those differ slightly, which adds to the error of any difference between the runs, and can by itself fail a check.", "The remaining notes are on the crystal's structure and ground state.", "In r²SCAN, a gap as narrow as this crystal's is often half the real one, or less."]}, "run_times": {"this_property": ["The learned potential PET-OMat, first guess at the structure, which DFT may not use (6 atoms): 11 s on 4 vCPUs (AMD EPYC).", "The learned potential PET-OMat, screening and relaxations of candidate slabs, 3 runs (at most 128 atoms): from 26 s (1 face) to 2.9 min (13 faces) on 16 vCPUs (AMD EPYC), summing to 4.1 min.", "r²SCAN relaxation in a fixed cell, 10 runs (cell with vacuum): from 20 s (24 atoms, 45 k-points, 5 steps) to 3.0 min (84 atoms, 9 k-points, 4 steps) on 16 vCPUs, summing to 12 min.", "r²SCAN single point, 8 runs: from 24 s (42 atoms, 21 k-points, cell with vacuum) to 4.0 min (42 atoms, 78 k-points, cell with vacuum) on 16 vCPUs, summing to 12 min.", "r²SCAN single point, 5 runs: from 20 s (6 atoms, 308 k-points) to 99 s (6 atoms, 1,560 k-points) on 4 vCPUs (Intel Xeon), summing to 4.3 min.", "r²SCAN single point with band energies, 2 runs (cell with vacuum): 91 s (42 atoms, 21 k-points, bands at 21 k-points) and 6.8 min (84 atoms, 16 k-points, bands at 17 k-points) on 16 vCPUs (Intel Xeon).", "r²SCAN single point with band energies (6 atoms, 196 k-points, bands at 1 k-point): 7 s on 4 vCPUs (Intel Xeon).", "HSE06 single point with band energies (6 atoms, 196 k-points, bands at 1 k-point): 31 s on 16 vCPUs (Intel Xeon).", "HSE06 single point, 2 runs (cell with vacuum): 3.3 min (30 atoms, 8 k-points) and 4.2 min (60 atoms, 4 k-points) on 16 vCPUs (Intel Xeon).", "r²SCAN single point, 4 runs (104 k-points, cell with vacuum): from 2.0 min (24 atoms) to 4.2 min (36 atoms) on 16 vCPUs (Intel Xeon), summing to 12 min.", "r²SCAN single point, 2 runs (24 atoms, 15 k-points, cell with vacuum): 57 s each on 4 vCPUs (Intel Xeon).", "HSE06 single point, 2 runs (24 atoms, 15 k-points, cell with vacuum): 9.1 to 13 min each on 16 vCPUs (Intel Xeon).", "Together these used 21 vCPU-hours.", "These runs were for 5 cuts of its faces together."]}}